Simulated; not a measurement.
{"title": "Solution and diffusion of C in amorphous Ti₄₂Si₈N₅₀", "host": "amorphous Ti₄₂Si₈N₅₀", "guest": "C", "method": "Plane-wave PAW DFT in VASP 6.6.1, as means over periodic cells of 100 to 120 atoms that learned potentials quenched. The learned potential PET-MAD-S 1.6 mapped the guest's sites and hops. r²SCAN chose among them, and relaxed the lowest site and the highest saddle. PBEsol and RPBE are single points on those structures, scaled to their own volumes of the host, and may themselves prefer others. The searches, relaxations and vibrations used 400 eV, the k-point (¼, ¼, ¼), Gaussian smearing of 0.15 eV and, for most elements, cheaper PAW files. The final single points used 500 eV, a shifted 2×2×2 mesh and smearing of 0.1 eV, extrapolated to none, with the files C_GW_new, N_GW_new, Si, Ti_sv. Atoms were moved without spin. r²SCAN's final run was repeated from starting moments for the glass alone, and for another structure if that or a rough test of its own gained over 0.01 eV. The lower counts, and the other methods have no spin. r²SCAN favours moments, so a few μB in a cell needn't mean that the real glass is magnetic. The potential's own forces on the glass alone were subtracted from it, and we added weak springs against the glass's rearrangements, which it puts too low. Sites and tops were ranked by DFT's single points, less the potential's estimate of their further relaxation, and it also chose the steps of DFT's relaxations. The highest saddle was converged on DFT's forces, has a negative curvature along its mode, and was relaxed to both sides. The energies of the other sites and tops are r²SCAN's single points at structures that the potential relaxed, and so are too high, and can lie over the converged saddle. The chain's neighbours and jumps are all the potential's, and its sample of places is spread evenly over the potential's ranking.", "lab_check": "This sort of case hasn't been checked against measurements. For H in metallic glasses, the same calculation mostly gave barriers that were too high, by 30 to 80%, and too low a D.", "known_errors": "Six cells with H, O or F were repeated in r²SCAN in four ways: on a 3×3×3 mesh, at 600 eV with more exact PAW files, relaxed on the final settings, and in a second program (our DFT code). The activation energy of diffusion moved by at most 0.08 eV or 6%, and the solution energy by at most 0.03 eV or 14% for H, and 0.11 eV or 3% for O and F. The search can err by more. A harder map, from another seed, changed neither energy in three cells with H. In six with O or F it left the solution energy alone, and changed the activation energy by −7 to +3%, or once by −13% through a fall of the glass's own. In three with Cl it moved the solution energy by −0.9 to +0.2 eV (up to 70%), and the activation energy by −8 to +39%. Relaxing four more sites in DFT gave a lower total energy in 2 of 12 cells with O or F, by 8 and 24% of the activation energy, perhaps through falls of the glass's own. No other guest had these tests. They came before a further search, with the guest in each host atom's place, which a cell names if it had it. Between the cells of one glass, the activation energy of diffusion has a standard deviation of about 15%. The solution energy's is 0.06 eV for H in alloys and 0.2 eV in nitrides and carbides (of a typical 0.4 eV), 0.2 to 0.3 eV for N, O and F (about 10%), 0.3 to 0.4 eV for B, C and Cl (35 to 50%), and 0.2, 0.45 and 0.7 eV for He, S and Ar (about 20%). Br's is 0.7 eV, as large as its typical value. A smaller difference between two hosts may be chance.", "the_host": {"cells": "3 periodic cells with no surface, chosen from four or five for a low energy and no strong Bragg peak, though so small a cell can be partly ordered or demixed. Learned potentials quenched them from the melt (NEP89, under 1 GPa, at about 100 and 400 K/ps; PET-MAD-S 1.6 at about 200 K/ps), with springs to keep hot anions from pairing. The learned PET-MAD-S 1.6 annealed each briefly and kept whichever of 560 or more local disturbances, swaps of unlike atoms among them, lowered it, and r²SCAN relaxed it to about zero stress, in our DFT code, which also gave its density and modulus. Such a glass can still settle further, and a deposited film can be more porous, less pure or crystalline.", "atoms_in_a_cell": {"N": 60, "Si": 10, "Ti": 50}, "density_g_cm3": 4.37, "rough_bulk_modulus_GPa": 180.0, "N_within_2.2_Å_of_a_Si_by_cell": [3.3, 2.3, 3.1]}, "definitions": "The guest is one added, neutral atom in a cell of fixed size. No atom is taken out, so a slow reaction with the film could end lower. Its solution energy is that of the lowest site found, over the glass and one atom's share of diamond, in the same method. The activation energy of permeation is that of the highest saddle on the lowest chain of hops found that repeats without end, in whichever direction is easiest, from the same zero, and can be negative. That of diffusion is the difference of the two. Both are for a dilute guest that has found the lowest site, with no pores, surfaces or other guests, and none of the three includes vibrations. A chain restores the glass once in each period, so any easier way that leaves it changed, as by trading places with its atoms, is missed. Sites at which the potential shows that the glass has had a fall of its own aren't used. Where DFT still finds that the glass's moves at the site or the saddle lower it without the guest, that energy counts from the lower glass. The guest's own damage can hide such a fall, and none is taken out of the total energies of the chain and the other places. Vibrations are the guest's own, harmonic, with the host held, and at the saddle the two highest count. All three can be real there, since the unstable mode also moves the host. A zero-point term is to be added to its energy. D can be off by several orders of magnitude, and by most when cold. It's the chain's mean squared jump times the quantum harmonic rate from the lowest site over the highest saddle, with no tunnelling, no other sites filled and no other saddles. Its mean over the cells is geometric. A partial volume comes from the rise in pressure and the host's rough bulk modulus, and so does the estimated change at a relaxed volume, which isn't included in any value. Neighbours are at most 15% farther than the nearest atom, or 28% once each distance is divided by the sum of the two covalent radii. atoms_near gives the x, y and z from the guest, in Å, of the atoms within 3.4 Å. Charges are Bader's.", "means_over_the_cells": {"solution_energy_eV": {"r²SCAN": -0.62, "PBEsol": -0.52, "RPBE": -0.4}, "activation_energy_of_permeation_eV": {"r²SCAN": 2.92, "PBEsol": 2.9, "RPBE": 2.94}, "activation_energy_of_diffusion_eV": {"r²SCAN": 3.55, "PBEsol": 3.42, "RPBE": 3.33}, "zero-point_terms_eV": {"r²SCAN": {"activation_energy_of_diffusion": -0.03}}, "log10_of_D_in_m²_per_s": {"25 °C": {"r²SCAN": -66.4, "PBEsol": -64.2, "RPBE": -62.8, "spread": 3.7}, "100 °C": {"r²SCAN": -54.4, "PBEsol": -52.6, "RPBE": -51.5, "spread": 2.9}, "400 °C": {"r²SCAN": -33.1, "PBEsol": -32.1, "RPBE": -31.4, "spread": 1.6}}}, "methods_agree_on_the_sign_of": {"solution_energy": true, "activation_energy_of_permeation": true}, "methods'_spread_as_a_%_of_the_activation_energy_of_diffusion": 6, "by_cell": {"cell 1": {"search": "On the potential, 220 starts, 100 shakes of the lower sites and 438 rough paths gave sites at 149 places over 1 Å apart, and 21 saddles. No saddles were found to join 5 of the paths that were refined, which count by their highest points. In its further search for the lowest site, 1619 starts had the guest in a host atom's place, and that atom in a hole beside it.", "solution_energy_eV": {"r²SCAN": -0.28, "PBEsol": -0.25, "RPBE": -0.01}, "activation_energy_of_permeation_eV": {"r²SCAN": 3.18, "PBEsol": 3.23, "RPBE": 3.19}, "activation_energy_of_diffusion_eV": {"r²SCAN": 3.47, "PBEsol": 3.48, "RPBE": 3.2}, "r²SCAN": {"lowest_site": {"neighbours_Å": "Si 1.88, Ti 2.09, Ti 2.18, Ti 2.23, Ti 2.30, Ti 2.30", "charge_e": -2.25, "cell's_moment_μB": {"with_the_guest": 0.0, "glass_alone": 0.0}, "wavenumbers_per_cm": "439, 581, 695", "partial_volume_Å³": -2.1, "estimated_change_at_a_relaxed_volume_eV": 0.0, "host's_largest_move_Å": "Si 1.17", "without_the_guest": "the glass relaxes to another state, at +0.35 eV on the searches' settings", "atoms_near": "Si -0.59 1.78 0.10; Ti 0.77 0.67 -1.82; Ti 0.50 -2.09 -0.40; Ti -1.16 -0.74 1.75; Ti -1.92 -0.42 -1.19; Ti 1.88 0.38 1.27; N -1.38 1.47 1.70; N 2.33 -1.60 0.61; N -0.53 -2.65 1.21; N -1.18 -2.38 -1.59; N -2.84 -1.22 0.45; N -0.99 0.43 -2.97; N 2.53 1.98 0.27; N 1.56 -1.04 -2.62; Ti 1.05 -2.19 2.32; Ti -3.12 0.66 1.09; N -2.96 1.43 -0.73"}, "highest_saddle": {"neighbours_Å": "N 1.86, Ti 1.98, Ti 2.00, Ti 2.10, Ti 2.50", "charge_e": -1.09, "cell's_moment_μB": {"with_the_guest": 0.0, "glass_alone": 0.0}, "wavenumbers_per_cm": "292i, 492, 688", "partial_volume_Å³": 5.9, "estimated_change_at_a_relaxed_volume_eV": 0.0, "host's_largest_move_Å": "Ti 1.40", "without_the_guest": "the glass relaxes to another state, at -0.33 eV on the searches' settings", "atoms_near": "N 0.81 -0.66 1.54; Ti -1.75 0.93 0.05; Ti 1.89 0.52 0.42; Ti -0.78 -1.59 -1.13; Ti 0.14 0.92 -2.32; N -2.39 -1.04 -0.13; N -0.80 2.26 -1.15; N 1.33 -2.14 -0.83; N -0.92 1.94 1.80; N 2.19 0.58 -1.69; Si 1.92 -1.13 -2.13; Ti 0.16 3.10 0.45; Ti 0.68 1.17 2.92; N 0.40 -1.07 -3.05; N 1.82 2.35 1.42"}, "total_energies_over_the_lowest_site's_on_the_searches'_settings_eV": {"an_even_sample_of_the_places": [["1 N, 4 Ti", 2.03], ["1 N, 5 Ti", 2.53], ["1 N, 4 Ti", 2.53], ["1 N, 5 Ti", 2.74], ["1 N, 5 Ti", 2.9], ["1 N, 4 Ti", 3.13], ["1 N, 3 Ti", 3.24], ["1 N, 1 Si, 2 Ti", 3.67], ["1 N, 2 Si, 1 Ti", 3.98], ["2 N, 5 Ti", 4.68]], "one_period_of_the_chain": [{"from": "1 N, 3 Ti", "site_eV": 2.22, "jump_Å": 1.7, "through": "1 N, 3 Ti", "converged_saddle_eV": 3.25}, {"from": "5 Ti", "site_eV": 2.31, "jump_Å": 0.4, "through": "1 N, 5 Ti", "top_eV": 2.67}, {"from": "1 N, 5 Ti", "site_eV": 1.96, "jump_Å": 0.4, "saddle": "none on the potential"}, {"from": "1 N, 4 Ti", "site_eV": 1.89, "jump_Å": 0.3, "through": "1 N, 4 Ti", "top_eV": 2.47}, {"from": "1 N, 4 Ti", "site_eV": 2.03, "jump_Å": 1.9, "through": "1 N, 1 Si, 4 Ti", "top_eV": 3.25}, {"from": "1 Si, 4 Ti", "site_eV": 1.95, "jump_Å": 1.4, "through": "1 Si, 4 Ti", "top_eV": 1.95}, {"from": "1 Si, 5 Ti", "site_eV": 0.27, "jump_Å": 1.6, "through": "1 Si, 4 Ti", "top_eV": 1.94}, {"from": "1 Si, 5 Ti", "site_eV": 1.64, "jump_Å": 1.0, "through": "1 N, 1 Si, 4 Ti", "top_eV": 1.96}, {"from": "1 N, 1 Si, 4 Ti", "site_eV": 1.5, "jump_Å": 2.3, "through": "1 N, 4 Ti", "rough_path's_top_eV": 2.28}, {"from": "1 N, 4 Ti", "site_eV": 1.77, "jump_Å": 1.0, "through": "1 N, 4 Ti", "top_eV": 2.43}, {"from": "1 N, 5 Ti", "site_eV": 1.94, "jump_Å": 2.7, "through": "1 N, 4 Ti", "rough_path's_top_eV": 2.74}, {"from": "1 N, 4 Ti", "site_eV": 2.42, "jump_Å": 1.1, "through": "1 N, 4 Ti", "top_eV": 2.48}, {"from": "1 N, 4 Ti", "site_eV": 2.01, "jump_Å": 0.3, "through": "1 N, 3 Ti", "top_eV": 2.19}]}}}, "cell 2": {"search": "On the potential, 220 starts, 100 shakes of the lower sites and 769 rough paths gave sites at 154 places over 1 Å apart, and 53 saddles. No saddles were found to join 26 of the paths that were refined, which count by their highest points. In its further search for the lowest site, 1561 starts had the guest in a host atom's place, and that atom in a hole beside it.", "solution_energy_eV": {"r²SCAN": -0.36, "PBEsol": -0.2, "RPBE": -0.17}, "activation_energy_of_permeation_eV": {"r²SCAN": 2.94, "PBEsol": 2.81, "RPBE": 2.92}, "activation_energy_of_diffusion_eV": {"r²SCAN": 3.3, "PBEsol": 3.01, "RPBE": 3.09}, "r²SCAN": {"lowest_site": {"neighbours_Å": "Si 1.92, Si 1.96, Ti 2.25, Ti 2.25, Ti 2.32, Ti 2.36", "charge_e": -2.42, "cell's_moment_μB": {"with_the_guest": 0.0, "glass_alone": 0.0}, "wavenumbers_per_cm": "497, 532, 653", "partial_volume_Å³": -3.8, "estimated_change_at_a_relaxed_volume_eV": 0.0, "host's_largest_move_Å": "N 3.13", "without_the_guest": "the glass relaxes to another state, at +1.06 eV on the searches' settings", "atoms_near": "Si 1.69 0.90 -0.17; Si -0.98 1.20 1.20; Ti -0.50 1.18 -1.84; Ti -2.05 -0.87 -0.35; Ti 0.54 -1.71 -1.47; Ti 0.15 -1.86 1.44; N -2.54 0.78 0.77; N 1.11 2.30 -1.08; N -2.26 0.23 -2.11; N 2.19 -1.45 1.65; N 2.46 1.59 1.31; N -1.89 -2.36 1.08; Si -0.51 0.29 3.23; N -0.72 3.01 1.19; N 0.64 -3.33 0.08"}, "highest_saddle": {"neighbours_Å": "N 1.33, Ti 2.09, Ti 2.15, Ti 2.22", "charge_e": -0.15, "cell's_moment_μB": {"with_the_guest": 0.0, "glass_alone": 0.0}, "wavenumbers_per_cm": "295, 532, 964", "partial_volume_Å³": 0.5, "estimated_change_at_a_relaxed_volume_eV": 0.0, "host's_largest_move_Å": "Ti 0.47", "without_the_guest": "the glass relaxes back", "atoms_near": "N 0.23 1.00 -0.85; Ti 0.90 -0.75 -1.73; Ti -0.31 -0.46 2.08; Ti -1.05 1.86 0.64; N 0.44 1.52 1.98; Si 2.02 0.70 1.71; N -0.86 -1.71 -1.96; Si -1.95 -1.93 -0.33; N -1.79 -1.60 1.36; N 2.17 -1.77 -0.73; N 1.56 -1.02 2.22; Ti 2.22 1.87 -0.76; Ti -0.36 2.05 -2.48; N -3.02 1.37 0.55"}, "total_energies_over_the_lowest_site's_on_the_searches'_settings_eV": {"an_even_sample_of_the_places": [["1 N, 1 Si, 3 Ti", 0.93], ["1 N, 4 Ti", 2.36], ["1 N, 4 Ti", 2.69], ["1 N, 3 Ti", 3.09], ["1 N, 6 Ti", 2.98], ["1 N, 4 Ti", 3.33], ["1 N, 4 Ti", 3.59], ["1 N, 4 Ti", 3.66], ["1 N, 2 Si", 4.62], ["2 N, 4 Ti", 5.01]], "one_period_of_the_chain": [{"from": "1 N, 1 Si, 4 Ti", "site_eV": 1.89, "jump_Å": 3.1, "through": "2 N, 1 Si, 2 Ti", "converged_saddle_eV": 3.26}, {"from": "1 N, 1 Si, 3 Ti", "site_eV": 2.14, "jump_Å": 0.0, "through": "1 N, 1 Si, 3 Ti", "top_eV": 2.07}, {"from": "1 N, 1 Si, 3 Ti", "site_eV": 2.02, "jump_Å": 1.9, "through": "1 N, 1 Si, 3 Ti", "top_eV": 2.97}, {"from": "1 Si, 4 Ti", "site_eV": 2.22, "jump_Å": 1.3, "through": "1 Si, 3 Ti", "rough_path's_top_eV": 2.31}, {"from": "2 Si, 2 Ti", "site_eV": 0.51, "jump_Å": 0.2, "through": "2 Si, 2 Ti", "top_eV": 1.59}, {"from": "2 Si, 2 Ti", "site_eV": 1.29, "jump_Å": 1.7, "through": "1 Si, 3 Ti", "top_eV": 2.88}, {"from": "1 Si, 4 Ti", "site_eV": 2.65, "jump_Å": 1.5, "through": "1 Si, 4 Ti", "top_eV": 2.7}, {"from": "1 Si, 4 Ti", "site_eV": 1.73, "jump_Å": 0.3, "through": "1 Si, 5 Ti", "top_eV": 2.07}, {"from": "1 Si, 5 Ti", "site_eV": 1.97, "jump_Å": 0.1, "through": "1 Si, 5 Ti", "top_eV": 2.1}, {"from": "1 Si, 5 Ti", "site_eV": 2.08, "jump_Å": 0.9, "through": "1 N, 1 Si, 4 Ti", "top_eV": 2.39}, {"from": "1 N, 1 Si, 3 Ti", "site_eV": 1.58, "jump_Å": 0.1, "through": "1 N, 1 Si, 3 Ti", "top_eV": 1.56}, {"from": "1 N, 1 Si, 3 Ti", "site_eV": 1.47, "jump_Å": 2.6, "through": "1 N, 1 Si, 2 Ti", "rough_path's_top_eV": 2.84}, {"from": "1 N, 2 Si, 3 Ti", "site_eV": 1.46, "jump_Å": 0.6, "through": "1 N, 2 Si, 2 Ti", "top_eV": 2.29}, {"from": "2 Si, 2 Ti", "site_eV": 2.29, "jump_Å": 1.7, "through": "2 Si, 2 Ti", "top_eV": 2.27}, {"from": "2 Si, 2 Ti", "site_eV": 0.63, "jump_Å": 0.4, "saddle": "none on the potential"}, {"from": "2 Si, 2 Ti", "site_eV": 1.59, "jump_Å": 1.2, "through": "1 Si, 2 Ti", "top_eV": 2.08}, {"from": "1 Si, 3 Ti", "site_eV": 1.34, "jump_Å": 3.1, "through": "1 Si, 2 Ti", "rough_path's_top_eV": 2.69}, {"from": "2 Si, 2 Ti", "site_eV": 1.71, "jump_Å": 0.3, "through": "1 Si, 2 Ti", "top_eV": 2.19}, {"from": "1 Si, 2 Ti", "site_eV": 2.02, "jump_Å": 0.1, "through": "1 Si, 2 Ti", "top_eV": 2.32}, {"from": "1 Si, 2 Ti", "site_eV": 2.24, "jump_Å": 0.4, "through": "2 Si, 2 Ti", "rough_path's_top_eV": 2.78}, {"from": "2 Si, 2 Ti", "site_eV": 2.16, "jump_Å": 1.2, "through": "1 N, 1 Si, 3 Ti", "rough_path's_top_eV": 2.8}]}}}, "cell 3": {"search": "On the potential, 220 starts, 100 shakes of the lower sites and 686 rough paths gave sites at 148 places over 1 Å apart, and 51 saddles. No saddles were found to join 35 of the paths that were refined, which count by their highest points. In its further search for the lowest site, 1587 starts had the guest in a host atom's place, and that atom in a hole beside it.", "solution_energy_eV": {"r²SCAN": -1.23, "PBEsol": -1.11, "RPBE": -1.01}, "activation_energy_of_permeation_eV": {"r²SCAN": 2.65, "PBEsol": 2.66, "RPBE": 2.7}, "activation_energy_of_diffusion_eV": {"r²SCAN": 3.88, "PBEsol": 3.77, "RPBE": 3.71}, "r²SCAN": {"lowest_site": {"neighbours_Å": "Si 1.84, Si 1.91, Ti 2.16, Ti 2.28, Ti 2.31, Ti 2.39", "charge_e": -2.6, "cell's_moment_μB": {"with_the_guest": 0.0, "glass_alone": 0.0}, "wavenumbers_per_cm": "446, 587, 736", "partial_volume_Å³": 0.8, "estimated_change_at_a_relaxed_volume_eV": 0.0, "host's_largest_move_Å": "Si 0.76", "without_the_guest": "the glass relaxes to another state, at +0.25 eV on the searches' settings", "atoms_near": "Si -1.40 1.12 0.41; Si -0.39 -1.53 -1.08; Ti 2.11 -0.44 -0.17; Ti 0.19 1.69 -1.51; Ti 0.09 -1.65 1.62; Ti 0.85 1.31 1.81; N -1.21 1.81 2.00; N -1.27 2.68 -0.57; N -0.97 0.80 -2.75; N -2.14 -1.68 -1.36; N -3.04 0.68 0.17; N 2.77 0.92 1.27; N 0.70 -0.10 3.13; N 2.15 -2.03 1.39; N -0.01 -1.70 -2.81"}, "highest_saddle": {"neighbours_Å": "Ti 1.99, Ti 2.01, Ti 2.13", "charge_e": -1.38, "cell's_moment_μB": {"with_the_guest": 0.0, "glass_alone": 0.0}, "wavenumbers_per_cm": "110, 482, 596", "partial_volume_Å³": -0.1, "estimated_change_at_a_relaxed_volume_eV": 0.0, "host's_largest_move_Å": "N 1.54", "without_the_guest": "the glass relaxes to another state, at +0.25 eV on the searches' settings", "atoms_near": "Ti 0.90 1.54 0.89; Ti -0.51 0.93 -1.71; Ti -1.60 -1.31 -0.51; N 0.36 -1.19 -1.95; Si 1.49 -1.81 -0.70; N 0.70 -0.14 2.51; N -2.08 -0.52 1.49; N -2.36 0.46 -1.27; Ti -2.44 1.39 0.66; Si -0.99 0.05 2.79; Ti 2.62 1.12 -1.50; Ti 2.48 -0.82 1.96; N 1.66 2.87 -0.63"}, "total_energies_over_the_lowest_site's_on_the_searches'_settings_eV": {"an_even_sample_of_the_places": [["1 N, 5 Ti", 2.1], ["2 Si, 3 Ti", 3.0], ["1 N, 1 Si, 4 Ti", 3.27], ["1 N, 4 Ti", 3.55], ["1 N, 4 Ti", 3.77], ["1 N, 5 Ti", 3.88], ["2 N, 3 Ti", 4.2], ["1 N, 4 Ti", 4.48], ["2 N, 3 Ti", 5.58], ["2 N, 3 Ti", 6.06]], "one_period_of_the_chain": [{"from": "1 Si, 4 Ti", "site_eV": 1.09, "jump_Å": 3.2, "through": "3 Ti", "converged_saddle_eV": 3.93}, {"from": "1 Si, 4 Ti", "site_eV": 2.24, "jump_Å": 0.5, "through": "1 N, 1 Si, 4 Ti", "top_eV": 3.12}, {"from": "1 N, 1 Si, 4 Ti", "site_eV": 2.75, "jump_Å": 0.5, "through": "1 N, 1 Si, 4 Ti", "top_eV": 3.05}, {"from": "1 N, 1 Si, 3 Ti", "site_eV": 2.72, "jump_Å": 1.5, "through": "1 N, 1 Si, 3 Ti", "rough_path's_top_eV": 3.16}, {"from": "1 N, 4 Ti", "site_eV": 2.88, "jump_Å": 2.0, "through": "1 N, 1 Si, 3 Ti", "rough_path's_top_eV": 3.51}, {"from": "1 N, 1 Si, 3 Ti", "site_eV": 2.75, "jump_Å": 0.3, "through": "1 N, 1 Si, 4 Ti", "top_eV": 2.88}, {"from": "1 N, 1 Si, 4 Ti", "site_eV": 2.99, "jump_Å": 0.0, "through": "1 N, 1 Si, 4 Ti", "top_eV": 3.04}, {"from": "1 N, 1 Si, 4 Ti", "site_eV": 3.13, "jump_Å": 1.1, "through": "1 N, 1 Si, 2 Ti", "top_eV": 3.7}, {"from": "1 N, 1 Si, 3 Ti", "site_eV": 3.25, "jump_Å": 0.5, "through": "1 N, 3 Ti", "rough_path's_top_eV": 3.34}, {"from": "1 N, 3 Ti", "site_eV": 2.75, "jump_Å": 1.2, "through": "1 N, 3 Ti", "top_eV": 3.44}, {"from": "4 Ti", "site_eV": 3.07, "jump_Å": 1.8, "through": "3 Ti", "top_eV": 3.37}, {"from": "1 Si, 4 Ti", "site_eV": 1.36, "jump_Å": 1.4, "through": "1 Si, 3 Ti", "top_eV": 1.46}, {"from": "2 Si, 4 Ti", "site_eV": 0.3, "jump_Å": 0.1, "through": "2 Si, 4 Ti", "top_eV": 0.71}, {"from": "2 Si, 4 Ti", "site_eV": 0.58, "jump_Å": 2.7, "through": "1 Si, 2 Ti", "top_eV": 2.38}]}}}}, "doubts": ["Some of these results are doubtful; see the notes after them."], "notes_on_the_results": {"doubts": ["In cell 1, some or all of the glass's moves at the highest saddle lead, without the guest, to a state 0.31 eV lower in r²SCAN. That energy counts from the lower glass, and the values that rest on it are unsure by as much.", "In cell 2, at the lowest site one of the host's N atoms has moved 3.1 Å, to another place. The search can miss lower sites of that sort, and the way to this one wasn't calculated."]}, "run_times": ["r²SCAN relaxation of the glass alone, in VASP, 3 runs (120 atoms): 593 to 1,200 s each on 16 vCPUs (AMD EPYC, Intel Xeon).", "a map of the guest's sites and hops on the learned potential PET-MAD-S 1.6, 3 runs (121 atoms): 3,765 to 13,722 s each on 32 vCPUs (AMD EPYC, Intel Xeon).", "r²SCAN single points, relaxations and vibrations at the guest's sites, in VASP, 6 runs (121 atoms): 1,199 to 3,980 s each on 32 vCPUs (AMD EPYC, Intel Xeon).", "final r²SCAN single point without spin, in VASP, 11 runs (120 to 121 atoms): 763 to 1,909 s each on 32 vCPUs (AMD EPYC, Intel Xeon).", "final r²SCAN single point with spin, in VASP, 3 runs (120 atoms): 2,055 to 2,571 s each on 32 vCPUs (AMD EPYC, Intel Xeon).", "r²SCAN single points with and without spin, in VASP, 8 runs (120 to 121 atoms): 623 to 1,094 s each on 16 vCPUs (AMD EPYC, Intel Xeon).", "final PBEsol single point without spin, in VASP, 11 runs (120 to 121 atoms): 298 to 597 s each on 32 vCPUs (AMD EPYC, Intel Xeon).", "final RPBE single point without spin, in VASP, 11 runs (120 to 121 atoms): 405 to 697 s each on 32 vCPUs (AMD EPYC, Intel Xeon).", "r²SCAN relaxation of the glass with its guest taken out, in VASP, 12 runs (120 atoms): 678 to 2,830 s each on 16 vCPUs (AMD EPYC, Intel Xeon).", "r²SCAN single points, saddles and vibrations along the guest's chains of hops, in VASP, 3 runs (121 atoms): 9,109 to 15,268 s each on 32 vCPUs (AMD EPYC, Intel Xeon).", "the guest in the host's atoms' places, on the learned potential PET-MAD-S 1.6, 3 runs (121 atoms): 2,684 to 3,187 s each on 32 vCPUs (Intel Xeon).", "r²SCAN single points of the guest's gas or crystal, in VASP (2 atoms): 66 s on 16 vCPUs (AMD EPYC).", "PBEsol single points of the guest's gas or crystal, in VASP (2 atoms): 42 s on 16 vCPUs (AMD EPYC).", "RPBE single points of the guest's gas or crystal, in VASP (2 atoms): 51 s on 16 vCPUs (AMD EPYC)."]}